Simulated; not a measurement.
{"formula": "CrS2", "space_group": "P6_3/mmc", "property": "one free layer's structure and bands, and the energy to peel it off the crystal", "method": {"name": "r²SCAN+rVV10, with HSE06 for the gap that is marked so", "program": "dft", "known_error": "Layers with moments or a Hubbard U are all but untested against measurement, and in our tests of r²SCAN+rVV10 on others its exfoliation energies lay within the wide scatter of measurements for three crystals and 35% under the one measurement for a fourth, the gaps of 11 monolayers were on average a fifth narrower than tunnelling spectra give on a substrate (which itself narrows them), and the ionisation energies of three dichalcogenides were within 0.15 eV of the usual values on a substrate, so that with the narrow gaps their affinities came out 0.4 to 0.6 eV too large, while wide-gap BN's ionisation energy was 1.5 eV too small. Those tests were all without HSE06."}, "notes": ["The gap is called direct or indirect in the zone of the layer's magnetic cell.", "X lies along the layer's a, and Y along its b.", "Here k is in the reciprocal vectors of the layer's cell.", "The layer's values leave out spin–orbit coupling.", "The free layer keeps the order of spins that it has within the crystal, and no other was tried.", "The crystal's spins or orbitals distort it. The bulk structure given here averages that out, but the layer keeps it, and its strain and contacts are counted from the distorted crystal.", "The shortest contact between the crystal's layers is S–S.", "The layer was relaxed with about 14 Å of vacuum between its images, keeping its symmetry, and wasn't tested for distortions or unstable vibrations. Its cell is converged to about 0.3% by its stress, with any steps made between relaxations in fixed cells.", "The space group and the ground state are the bulk crystal's, as are the sizes of the errors in the later notes, though their warnings about the method hold for the layer too.", "The remaining notes are on the crystal's structure and ground state.", "Without a U, the gap in r²SCAN+rVV10 of a compound with moments on an open d shell can be several times too narrow.", "r²SCAN+rVV10 can choose the wrong magnetic order, or give one to a crystal that really has none."], "caution": "Some of these results are doubtful; see the notes after them.", "values": {"exfoliation_energy_meV_per_Å2": 22.1, "exfoliation_energy_meV_per_atom": 62, "layer_band_gap_eV": 0.8, "layer_gap_is_direct": null, "layer_least_direct_gap_eV": 0.86, "layer_least_direct_gap_at": "a point 0.8 of the way from Γ to Y", "layer_band_gap_hse06_eV": 1.18, "layer_ionisation_energy_eV": 6.36, "layer_electron_affinity_eV": 5.56, "layer_magnetic_order": "antiferromagnetic", "layer_thickness_between_outermost_nuclei_Å": 2.91, "layer_strain_when_freed_percent": 0.0, "layer_spacing_in_the_crystal_Å": 6.08, "shortest_contact_between_layers_Å": 3.64}, "structure": {"free_layer": {"layer_group_in_its_standard_setting": "cm2m", "cell": {"a": 5.363, "b": 6.239, "gamma": 90.0}, "columns": ["element", "x", "y", "height_Å", "moment_within_its_sphere_μB"], "atoms": [["Cr", 0.0821, 0.0, 0.0, 1.55], ["Cr", 0.0821, 0.5, 0.0, -1.55], ["Cr", 0.5821, 0.25, 0.0, 1.55], ["Cr", 0.5821, 0.75, 0.0, -1.55], ["S", 0.4166, 0.0, -1.455, -0.05], ["S", 0.4166, 0.5, -1.455, 0.05], ["S", 0.9166, 0.25, -1.455, -0.05], ["S", 0.9166, 0.75, -1.455, 0.05], ["S", 0.4166, 0.0, 1.455, -0.05], ["S", 0.4166, 0.5, 1.455, 0.05], ["S", 0.9166, 0.25, 1.455, -0.05], ["S", 0.9166, 0.75, 1.455, 0.05]], "relaxed_in": "r²SCAN+rVV10"}, "bulk_crystal": {"cell": {"a": 3.108, "c": 12.151}, "sites": [["Cr", "2c", "1/3", "2/3", 0.25], ["S", "4f", "1/3", "2/3", 0.6304]], "relaxed_in": "r²SCAN+rVV10", "starting_structure": "a guess, made by putting other elements into a known structure and scaling its cell"}}, "ground_state": {"method": "r²SCAN+rVV10", "program": "dft", "energy_above_hull_meV_per_atom": 177, "magnetic_order": "antiferromagnetic"}, "notes_on_the_results": {"notes": ["The layer's gap comes out indirect, with its valence top at a point 0.6 of the way from Γ to Y and its conduction bottom at a point near k = (0.23, 0.5), but by under 0.1 eV, too little for the method to settle.", "In HSE06, by the DFT code, at the same positions and without spin–orbit coupling, the layer's gap is 1.18 eV. The crystal's gap in HSE06 is 1.01 eV.", "The cell given is the layer's magnetic one, with 4 times the area of its chemical cell.", "The remaining notes are on the crystal's structure and ground state.", "Another structure of this formula, one from the Materials Project in space group P-3m1, lies 56 meV per atom below the crystal.", "A non-collinear magnetic order, of which none was calculated, is likely to be lower.", "In its magnetic order, a distortion strains the crystal by up to 0.4%, which is averaged out in the structure that is given."]}, "run_times": {"this_property": ["r²SCAN+rVV10 single point, 5 runs (24 atoms, 90 k-points, spin-polarised): 11 to 38 s each on 16 vCPUs, summing to 1.9 min.", "r²SCAN+rVV10 single point, 2 runs (12 atoms, 30 k-points, spin-polarised, cell with vacuum): 25 to 41 s each on 4 vCPUs (Intel Xeon).", "r²SCAN+rVV10 relaxation in a fixed cell, 3 runs (12 atoms, 30 k-points, spin-polarised, cell with vacuum, 4 steps): 11 to 19 s each on 16 vCPUs, summing to 42 s.", "r²SCAN+rVV10 single point with band energies, 2 runs (12 atoms, 30 k-points, spin-polarised, cell with vacuum): 22 s (bands at 67 k-points) and 30 s (bands at 36 k-points) on 16 vCPUs.", "HSE06 single point with band energies, 2 runs (spin-polarised): 81 s (12 atoms, 12 k-points, bands at 3 k-points, cell with vacuum) and 2.0 min (24 atoms, 18 k-points, bands at 4 k-points) on 16 vCPUs (Intel Xeon).", "PBEsol+U single point, 5 runs (spin-polarised): from 10 s to 14 s (both of those: 24 atoms, 8 k-points) on 4 vCPUs (Intel Xeon), summing to 60 s.", "HSE06 single point, 2 runs (spin-polarised): 26 s (12 atoms, 12 k-points, cell with vacuum) and 2.2 min (24 atoms, 18 k-points) on 16 vCPUs (Intel Xeon).", "PBEsol+U search for the lowest filling of the orbitals (24 atoms, 8 k-points, spin-polarised, light settings): 37 s on 4 vCPUs (Intel Xeon).", "Together these used 2.7 vCPU-hours."]}}